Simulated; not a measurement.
{"formula": "Na3NpF7", "space_group": "Cm", "property": "relaxed structure and formation energy", "method": {"name": "r²SCAN+U (U = 1 eV on Np)", "program": "dft", "known_error": "On 18 oxides and halides of Np and Pu in our tests, each left out of the fit of its elements' energies, it missed measured formation enthalpies by 0.04 eV per atom on average, but, partly against estimated enthalpies, it put some halides 0.05 to 0.27 too low."}, "notes": ["A learned potential took the relaxation's first steps, and DFT finished it. No distortion of lower symmetry was looked for, except any that an order of spins or orbitals brings, so the crystal may be unstable against one.", "The values with spin–orbit coupling rest on a further run, with no atom moved and the spins started along c. All the others leave it out.", "The hull is built from a list of measured and predicted phases of these elements, in the same method. Most of those were relaxed by a learned potential and then loosely by DFT, which in a few left the potential's cell as it was.", "The energies of the metals with a U, and of O₂, F₂ and Cl₂, each have a shift that is fitted to measured formation enthalpies.", "In our tests on halides, partly against estimated enthalpies, the method favoured trivalent Np too much, by up to 0.25 eV per atom, which bears on the energy above the hull.", "A label such as Na1 counts that element's sites, in the structure's order.", "The formation energy is relative to bcc Na, Np's fitted energy and F₂'s fitted energy.", "Our list of phases has no other structure of this formula, so none was compared.", "The moments on neptunium are the spins alone, without the orbital moment, which opposes the spin and is usually as large or larger. The real moments on neptunium, and their order, may be quite different, or they may vanish.", "Neptunium has no stable isotope, so this crystal is radioactive.", "The formation energy isn't corrected for spin–orbit coupling.", "In our tests on NpO₂ and PuO₂, the gap in r²SCAN+U was 0.9 to 1.4 eV too narrow (against the measured gaps in McCleskey et al., J. Appl. Phys. 113, 013515, 2013).", "With spin–orbit coupling a gap in r²SCAN+U is usually too narrow, so it needn't be nearer the real one than the gap without.", "r²SCAN+U can choose the wrong magnetic order, or give one to a crystal that really has none."], "caution": "Some of these results are doubtful; see the notes after them.", "values": {"formation_energy_eV_per_atom": -3.438, "energy_above_hull_meV_per_atom": 32, "band_gap_eV": 2.68, "gap_is_direct": false, "least_direct_gap_eV": 2.69, "density_g_per_cm3": 4.41, "volume_Å3_per_atom": 15.01, "magnetic_order": "ferromagnetic", "kind_of_order_is_decided_in_this_method": false, "net_moment_μB_per_formula_unit": 3.0, "band_gap_with_spin_orbit_eV": 2.4, "dimensions_of_bonding": 3, "is_polar": true, "nearest_neighbours_Å": {"Np–F": 2.18, "Na–F": 2.26}, "neighbours": {"Na1": "7 F at 2.26 to 2.52 Å", "Na2": "7 F (6 at 2.26 to 2.43 and 1 at 3.07 Å)", "Np": "7 F at 2.18 to 2.29 Å", "F1, F3 and F5": "1 Np at 2.23 to 2.25 Å and 3 Na at 2.28 to 2.44 Å", "F2": "3 Na (1 at 2.26 and 2 at 2.31 Å) and 1 Np at 2.29 Å", "F4": "1 Np at 2.18 Å and 3 Na (1 at 2.26, 1 at 2.52 and 1 at 3.07 Å)"}, "shortest_distances_of_other_pairs_Å": {"Na–Na": 3.41, "Na–Np": 3.68}, "lowest_mixture_of_other_formulas": [{"formula": "Na2NpF6", "space_group": "Immm", "share_of_atoms": 0.818, "formation_energy_eV_per_atom": -3.584, "structure_is_from": "our own calculations"}, {"formula": "NaF", "space_group": "Fm-3m", "share_of_atoms": 0.182, "formation_energy_eV_per_atom": -2.962, "structure_is_from": "the Materials Project"}], "energy_above_that_mixture_meV_per_atom": 32}, "structure": {"cell": {"a": 8.163, "b": 7.507, "c": 6.655, "beta": 125.91}, "sites": [["Na", "2a", 0, 0, 0], ["Na", "4b", 0.0687, 0.2272, 0.5607], ["Np", "2a", 0.5509, 0, 0.0085], ["F", "2a", 0.2297, 0, 0.8829], ["F", "2a", 0.6575, 0, 0.758], ["F", "2a", 0.8909, 0, 0.2716], ["F", "4b", 0.106, 0.2801, 0.2552], ["F", "4b", 0.42, 0.2365, 0.7598]], "relaxed_in": "r²SCAN+U (U = 1 eV on Np)", "before_relaxation": {"source": "a calculated one from the Alexandria database", "space_group": "Cm", "cell": {"a": 8.114, "b": 7.779, "c": 6.782, "beta": 126.56}, "sites": [["Na", "2a", 0, 0, 0], ["Na", "4b", 0.0595, 0.2306, 0.5624], ["Np", "2a", 0.5553, 0, 0.0211], ["F", "2a", 0.2303, 0, 0.8951], ["F", "2a", 0.6478, 0, 0.7575], ["F", "2a", 0.9032, 0, 0.2691], ["F", "4b", 0.1266, 0.2935, 0.2802], ["F", "4b", 0.4251, 0.2339, 0.7838]]}}, "notes_on_the_results": {"notes": ["The lowest orders that were compared lie within 1 meV per magnetic atom of each other, so in this method the crystal would order only below about 10 K, if at all, unless other pairs of spins couple more strongly.", "Through its 7 F, each Na shares edges with 6 Na and 3 Np, and corners with 2 Na and 1 Np. Through its 7 F, Np shares edges with 9 Na, and corners with 3 Na.", "The magnetic order is undecided, since the lowest states are too close to rank with confidence.", "Occupations of the f shells' natural orbitals, out of 1 for each spin, with U = 1 eV on Np: Np, majority 1.00 × 3, 0.12, 0.08 × 2, 0.03 and minority 0.10, 0.07, 0.06, 0.04, 0.03 × 3. These 5f orbitals are found without spin–orbit coupling, which would mix them, so the real states are combinations of them.", "The electrons with a U may settle in several states, and this is the lowest that a search found in this cell.", "The band gap is indirect, from the zone-boundary point k = (0, 1, 0) to the zone-boundary point k = (0.5, 0.5, −0.5). Both edges of the gap belong to the majority spin. The least direct gap within one spin lies at the zone-boundary point k = (1, 0, −0.5). Here k is in the reciprocal axes of the conventional cell."]}, "run_times": {"relaxation_and_ground_state": ["The learned potential PET-OMat, first guess at the structure, which DFT may not use (11 atoms): 8 s on 4 vCPUs (Intel Xeon).", "r²SCAN+U single point, 10 runs: from 8 s (11 atoms, 32 k-points, spin-polarised, light settings) to 74 s (22 atoms, 30 k-points, spin-polarised, light settings) on 4 vCPUs, summing to 5.7 min.", "r²SCAN+U single point, 5 runs (spin-polarised): from 27 s (22 atoms, 32 k-points, light settings) to 1.9 min (11 atoms, 256 k-points) on 16 vCPUs (Intel Xeon), summing to 5.1 min.", "r²SCAN+U search for the lowest filling of the orbitals, 2 runs (11 atoms, 16 k-points, spin-polarised, light settings): 14 to 70 s each on 4 vCPUs (AMD EPYC).", "r²SCAN+U relaxation (11 atoms, 60 k-points, spin-polarised, 16 steps): 4.2 min on 16 vCPUs (Intel Xeon).", "r²SCAN+U single point with band energies, 2 runs (11 atoms, 256 k-points, spin-polarised): 36 s (bands at 49 k-points) and 43 s (bands at 120 k-points) on 16 vCPUs (Intel Xeon).", "r²SCAN+U single point with band energies (11 atoms, 36 k-points, bands at 17 k-points, spin-polarised): 26 s on 4 vCPUs (AMD EPYC).", "r²SCAN+U+SOC single point with band energies, 2 runs (11 atoms, 36 k-points): 37 s (bands at 17 k-points) and 2.5 min (with a search for the band edges over many further k-points) on 16 vCPUs (Intel Xeon).", "Together these used 4.2 vCPU-hours."]}}